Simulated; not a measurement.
{"formula": "InGa3O6", "space_group": "P-1", "property": "lattice thermal conductivity", "of": {"temperature_K": 600}, "method": {"name": "the phonons' Boltzmann equation with three-phonon, four-phonon and isotope scattering, and wave-like tunnelling between branches, on forces from r²SCAN", "program": "The DFT code, phono3py 4.13 and FourPhonon 1.3, with our own scripts for the force constants", "known_error": "In our test of r²SCAN near 300 K on 44 crystals that are bonded in three dimensions, it lay typically 13% above single crystals' measured values and 50% above polycrystals', and one in ten was off by a factor of 2."}, "notes": ["The conductivity is the ordered model's. Scattering by disorder is left out, so the disordered alloy's may be several times lower, above all where it mixes unlike masses.", "The conductivity is a mean over directions, for the perfect lattice as it is at 0 K, whether or not that survives to this temperature.", "The force constants were fitted to the forces in 142 randomly displaced supercells, with Born charges found by perturbation theory with r²SCAN.", "The strongest bonds set the cubic forces' share, which says little of a loosely held atom.", "The carriers' medians are weighted by the heat that each mode carries, and that of the free path needn't be the product of the other two. These medians follow whichever modes still carry the heat, so more scattering can raise them.", "Branches are counted from the lowest at each wavevector.", "The phonons' mesh has 343 wavevectors, and a listed mode's share of the heat is that of all its equivalent wavevectors together. The modes nearest Γ also stand for the longer waves that the mesh misses, so their shares, and those of the lowest frequencies, depend on the mesh.", "Tunnelling between branches is in the conductivity, and is left out of the shares of the heat and of the medians. Tunnelling isn't calculated again for any figure in grains, with one isotope or without four-phonon scattering.", "The grains' walls are taken to scatter every phonon.", "Wavevectors q are in the reciprocal axes of the conventional cell.", "The remaining notes are on the crystal's structure and ground state.", "The gap in r²SCAN is typically 20 to 30% too narrow, by our tests."], "structure": {"cell": {"a": 6.289, "b": 6.498, "c": 6.677, "alpha": 72, "beta": 61.95, "gamma": 75.79}, "sites": [["In", "2i", 0.0768, 0.3118, 0.195], ["Ga", "2i", 0.1081, 0.1729, 0.7089], ["Ga", "2i", 0.4052, 0.8117, 0.2941], ["Ga", "2i", 0.4222, 0.6883, 0.8169], ["O", "2i", 0.0628, 0.6664, 0.0614], ["O", "2i", 0.1295, 0.9665, 0.2635], ["O", "2i", 0.2392, 0.3233, 0.4042], ["O", "2i", 0.3013, 0.6778, 0.6035], ["O", "2i", 0.3683, 0.0101, 0.7688], ["O", "2i", 0.4555, 0.3527, 0.9321]], "relaxed_in": "r²SCAN", "starting_structure": "an ordered model of a disordered alloy, made by putting other elements into a structure from the Materials Project or the Crystallography Open Database and relaxing it with the learned potential PET-OMat"}, "values": {"conductivity_W_per_m_K": 5.6, "conductivity_by_axis_W_per_m_K": {"a": 7.2, "b": 4.6, "c": 5.7}, "principal_conductivities_W_per_m_K": [4.3, 5.3, 7.2], "isotopically_pure_conductivity_W_per_m_K": 5.6, "conductivity_in_100_nm_grains_W_per_m_K": 4.0, "lattice_thermal_diffusivity_mm2_per_s": 1.7, "isochoric_heat_capacity_MJ_per_m3_K": 3.35, "heat_carriers": {"median_free_path_nm": 36, "median_speed_km_per_s": 3.2, "median_lifetime_ps": 9.1, "percent_of_heat_capacity_that_carries_half_the_heat": 0.51}, "frequency_below_which_heat_is_carried_cm-1": {"50%": 64, "90%": 196}, "percent_of_heat_by_frequency_cm-1": {"0 to 50": 32, "50 to 100": 41, "100 to 150": 10, "150 to 200": 7, "200 to 250": 3, "250 to 300": 2, "over 300": 4}, "percent_of_heat_by_branch": {"1": 26, "2": 30, "3": 18, "4": 3, "5": 2, "6": 2, "7 to 60": 20}, "modes_that_carry_the_most_heat": [{"branch": 2, "at": "q = (0, 1/7, 0)", "equivalent_wavevectors": 2, "frequency_cm-1": 28, "speed_km_per_s": 3.6, "lifetime_ps": 67, "percent_of_heat": 3.2}, {"branch": 3, "at": "q = (0, 0, 1/7)", "equivalent_wavevectors": 2, "frequency_cm-1": 57, "speed_km_per_s": 6.4, "lifetime_ps": 18, "percent_of_heat": 2.8}, {"branch": 1, "at": "q = (0, 1/7, 0)", "equivalent_wavevectors": 2, "frequency_cm-1": 24, "speed_km_per_s": 3.4, "lifetime_ps": 62, "percent_of_heat": 2.6}, {"branch": 3, "at": "q = (1/7, 1/7, 1/7)", "equivalent_wavevectors": 2, "frequency_cm-1": 66, "speed_km_per_s": 6.7, "lifetime_ps": 15, "percent_of_heat": 2.5}, {"branch": 1, "at": "q = (1/7, 0, 0)", "equivalent_wavevectors": 2, "frequency_cm-1": 31, "speed_km_per_s": 3.5, "lifetime_ps": 51, "percent_of_heat": 2.5}, {"branch": 3, "at": "q = (1/7, 0, 0)", "equivalent_wavevectors": 2, "frequency_cm-1": 58, "speed_km_per_s": 6.8, "lifetime_ps": 12, "percent_of_heat": 2.3}, {"branch": 2, "at": "q = (1/7, 0, 0)", "equivalent_wavevectors": 2, "frequency_cm-1": 33, "speed_km_per_s": 4.2, "lifetime_ps": 28, "percent_of_heat": 1.9}, {"branch": 2, "at": "q = (1/7, 0, 1/7)", "equivalent_wavevectors": 2, "frequency_cm-1": 35, "speed_km_per_s": 4.2, "lifetime_ps": 28, "percent_of_heat": 1.9}], "heat_capacity_weighted_anharmonic_linewidth_percent_of_frequency": 3.0, "cubic_forces_at_classical_thermal_displacements_percent_of_harmonic": 21, "four_phonon_percent_of_heat_carrying_phonons_scattering": 9, "tunnelling_percent_of_conductivity": 12}, "ground_state": {"method": "r²SCAN", "program": "dft", "energy_above_hull_meV_per_atom": 12, "magnetic_order": "none"}, "notes_on_the_results": {"notes": ["The direction of the lowest principal value lies 7° from the normal to a and c.", "The conductivity would be 9% higher without four-phonon scattering, and unchanged in the relaxation-time approximation.", "Our own correction for the longest sound waves, which phono3py's mesh samples poorly, gives 15% of the conductivity.", "A separate calculation of its harmonic spectrum, by frozen waves, found no imaginary mode at its own wavevectors."]}, "run_times": {"this_property": ["Drawing of randomly displaced supercells: 4 s on 4 vCPUs (Intel Xeon).", "r²SCAN single point, 118 runs: from 7 s (80 atoms, 4 k-points) to 23 s (100 atoms, 2×2×2 k-mesh) on 16 vCPUs (AMD EPYC), summing to 23 min.", "r²SCAN single point, 28 runs: from 13 s (60 atoms, 4 k-points) to 24 s (100 atoms, 2 k-points) on 4 vCPUs (AMD EPYC), summing to 7.5 min.", "r²SCAN DFPT permittivity and Born charges with their ground state (20 atoms, 80 k-points, 80-point k-mesh for the density and further k-points of its own for the field's response): 96 s on 16 vCPUs (AMD EPYC).", "phono3py and FourPhonon, phonon Boltzmann transport with three-phonon scattering and randomly sampled four-phonon processes, after a fit of force constants to given forces (20 atoms, 343 three-phonon q-points): 36 min on 16 vCPUs (AMD EPYC).", "Together these used 17 vCPU-hours."]}}